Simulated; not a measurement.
{"formula": "MgHg2S3", "space_group": "Cmc2_1", "property": "point defect", "of": {"defect": "La on Hg's site"}, "method": {"name": "r²SCAN+rVV10 supercell at one k-point, searched from several starting structures in PBEsol, corrected for its size, and set against HSE06's band edges", "program": "VASP 6.6.1, with our DFT code for the band edges and the permittivity, and pydefect 0.10.1 for the correction"}, "notes": ["Charges from +1 to −1 were calculated, in a supercell of 48 atoms whose images lie 9.8 Å apart. There, at one mean-value k-point, away from Γ, VASP relaxed nine defect structures with PBEsol, and then, with r²SCAN+rVV10, the best at each charge that the defect held. A relaxation stops, often at its first step in the second functional, once it is predicted to gain under 4 meV more in the first or 8 meV in the second, and that gain is counted. One that runs out of steps may have up to 50 meV left. The size correction (after Kumagai and Oba) uses a static permittivity of 12.3 to 14.3 by axis.", "Only the nearest neighbours are listed, so longer bonds may be left out.", "The remaining notes are on the crystal's structure and ground state.", "Without spin–orbit coupling, a narrow gap in r²SCAN+rVV10 of a compound of Sb, Te, Hg or Tl can be too wide as well as too narrow."], "caution": "Some of these results are doubtful; see the notes after them.", "structure": {"cell": {"a": 12.297, "b": 7.113, "c": 6.719}, "sites": [["Mg", "4a", 0, 0.1656, 0], ["Hg", "8b", 0.1652, 0.3282, 0.4989], ["S", "4a", 0, 0.1514, 0.3625], ["S", "8b", 0.1608, 0.3306, 0.8799]], "relaxed_in": "r²SCAN+rVV10", "starting_structure": "a calculated one from the Alexandria database"}, "values": {"stable_charges": null, "transition_levels": null, "formation_energy_with_fermi_level_at_valence_band_top_eV": null, "formation_energy_with_fermi_level_in_mid_gap_eV": null}, "ground_state": {"method": "r²SCAN+rVV10", "program": "our DFT code", "energy_above_hull_meV_per_atom": 53, "magnetic_order": "none"}, "notes_on_the_results": {"notes": ["The band edges are HSE06's, by our DFT code, 1.8 eV apart. Aligned by the mean electrostatic potential, HSE06's valence-band top lies 0.37 eV below r²SCAN+rVV10's, and its conduction-band bottom 0.25 eV above r²SCAN+rVV10's, whose gap is 1.13 eV with the supercell's settings. These values leave out spin–orbit coupling, which narrows the ground state's gap by 0.03 eV. Unless it is said below, a deep level stays put while those edges move, so its depth changes by that edge's shift.", "The defect's levels aren't settled, since at a charge of −1 the whole cell rearranged. Started from the same rearrangement, the perfect supercell gains nothing that matters in PBEsol, so the rearrangement is the defect's own, and reaches too far for this cell.", "The study goes on without counting those runs of the defect, so none of the numbers below is settled. That leaves no calculated state at a charge of −1, though one there may be stable. It may lie far lower, so any formation energy below may be far too high, and any charge beyond those that were calculated is a guess. As the Fermi level rises through the gap, the defect's charge goes from +1 to 0. (+1/0) is shallow: no deeper state of its electron was found, and a hydrogen-like model with a calculated band mass of 0.16 free-electron masses binds it by roughly 0.013 eV.", "At a charge of +1, it has 4 S at 2.72 to 2.76 Å, where Hg had 4 S at 2.56 Å.", "Formation energy, not settled: 0.73 eV with the Fermi level in mid-gap (−0.14 eV at the valence-band top and 1.60 eV at the conduction-band bottom), under the conditions of growth that favour the defect most, with chemical potentials, counted from the elements at 0 K, of −5.62 eV for La and 0.00 eV for Hg, in equilibrium with elemental Hg, solid HgS from the Materials Project and solid La₂S₃ from the Materials Project. Where the energy is below zero, the defect would form until it had moved the Fermi level. These energies put the crystal 53 meV per atom above its competing phases of other formulas, so it is taken as level with them, which narrows the chemical potentials' range or fixes them.", "At a charge of −1 at least one starting structure didn't settle, or rearranged the whole cell, and is left out. Where La has a partly filled d or f shell, its levels are less sure, since r²SCAN misplaces such a shell. At a charge of −1 the extra electrons spread widely from each of the search's usual starting structures that settled in PBEsol, whose conduction band lies too low. So three distorted starting structures were relaxed again at a k-point where that band lies 0.89 eV higher. The lowest structure that kept those electrons localised is the best at that charge back at the usual k-point, but its distortion reaches too far for this cell. A DX centre isn't ruled out.", "These further numbers aren't settled. A state at a charge of −1 isn't counted, since the whole cell rearranged. If it is counted, then by r²SCAN+rVV10's own states, at +1 and −1, the uncounted state at a charge of −1 misses being stable by 0.57 eV."], "on_the_method": {"known_error": "Twenty donors' levels were 0.15 eV from measured ones on average, but the seven deeper than 0.1 eV were 0.4 off and the worst 1.4; formation energies were 0.5 eV off for Schottky and Frenkel pairs, nearly all in halides, and a like calculation of neutral oxygen vacancies was 0.8 eV off."}}, "run_times": {"this_property": ["Our DFT code, r²SCAN single point, 2 runs (12 atoms): 12 s (36 k-points) and 14 s (128 k-points) on 4 vCPUs (AMD EPYC).", "Our DFT code, r²SCAN single point with band energies, 2 runs (12 atoms, 36 k-points): 11 s (bands at 4 k-points) and 29 s (bands at 57 k-points) on 4 vCPUs (AMD EPYC).", "Our DFT code, HSE06 single point (12 atoms, 64 k-points): 79 s on 16 vCPUs (AMD EPYC).", "Our DFT code, r²SCAN single point with band energies (12 atoms, 64 k-points, bands at 4 k-points): 18 s on 4 vCPUs (AMD EPYC).", "Our DFT code, r²SCAN DFPT Γ-point phonons, permittivity and Born charges with their ground state (12 atoms, 96 k-points, 288-point k-mesh for the density and further k-points of its own for the field's response): 2.7 min on 16 vCPUs (AMD EPYC).", "pydefect, finite-size charge corrections, 10 runs: 2 to 3 s each on 4 vCPUs (AMD EPYC), summing to 25 s.", "Its runs, timed or not, include those on the perfect crystal, and any on an element, but not those behind its hull of competing phases."]}}